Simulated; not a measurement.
{"formula": "CsAgRhF6", "space_group": "P312", "property": "relaxed structure and formation energy", "method": {"name": "r²SCAN", "program": "dft", "known_error": "On oxides and halides in our tests, it missed measured formation enthalpies by 0.07 eV per atom and volumes by 1% on average. Its competing phases and elements may have used any of our builds. Put on one zero, their energies agreed within 0.13 meV per atom in nine of ten, but about one magnetic run in fifty ended in another state."}, "notes": ["A learned potential took the relaxation's first steps, and DFT finished it. No distortion of lower symmetry was looked for, except any that an order of spins or orbitals brings, so the crystal may be unstable against one.", "The hull is built from a list of measured and predicted phases of these elements, in the same method. Most of those were relaxed by a learned potential and then loosely by DFT, which in a few left the potential's cell as it was.", "In our tests the cohesive energies of 22 transition metals missed by 0.4 eV per atom on average, and a compound carries its elements' errors in proportion.", "The formation energy is relative to bcc Cs, fcc Ag, fcc Rh and F₂ molecules.", "Its gap is called direct or indirect in the zone of the magnetic cell, which is twice as large as the crystal's primitive cell and folds its bands.", "The calculation leaves out spin–orbit coupling, which is strong on Rh, and can change or remove the moments, and with them the order and any gap.", "r²SCAN can choose the wrong magnetic order, or give one to a crystal that really has none."], "caution": "Some of these results are doubtful; see the notes after them.", "structure": {"cell": {"a": 5.955, "c": 6.086}, "sites": [["Cs", "1a", 0, 0, 0], ["Ag", "1d", "1/3", "2/3", 0.5], ["Rh", "1f", "2/3", "1/3", 0.5], ["F", "6l", 0.4044, 0.0599, 0.6773]], "relaxed_in": "r²SCAN", "before_relaxation": {"source": "a calculated one from the Alexandria database", "space_group": "P312", "cell": {"a": 6.05, "c": 6.059}, "sites": [["Cs", "1a", 0, 0, 0], ["Ag", "1d", "1/3", "2/3", 0.5], ["Rh", "1f", "2/3", "1/3", 0.5], ["F", "6l", 0.403, 0.0574, 0.6801]]}}, "values": {"formation_energy_eV_per_atom": -1.976, "energy_above_hull_meV_per_atom": 33, "cohesive_energy_eV_per_atom": 3.56, "band_gap_eV": 0.24, "gap_is_direct": false, "least_direct_gap_eV": 0.26, "density_g_per_cm3": 4.07, "volume_Å3_per_atom": 20.77, "magnetic_order": "antiferromagnetic", "kind_of_order_is_decided_in_this_method": false, "net_moment_μB_per_formula_unit": 0.0, "dimensions_of_bonding": 3, "is_polar": false, "nearest_neighbours_Å": {"Rh–F": 1.93, "Ag–F": 2.42, "Cs–F": 2.99}, "neighbours": {"Cs": "6 F at 2.99 Å [CsF₆ octahedron, angles 81 to 107°]", "Ag": "6 F at 2.42 Å", "Rh": "6 F at 1.93 Å [RhF₆ octahedron]", "F": "1 Rh at 1.93 Å, 1 Ag at 2.42 Å (Rh–F–Ag 104°) and 1 Cs at 2.99 Å"}, "shortest_distances_of_other_pairs_Å": {"Ag–Rh": 3.44}, "lowest_mixture_of_other_formulas": [{"formula": "Ag2RhF6", "space_group": "P4_2/mnm", "share_of_atoms": 0.5, "formation_energy_eV_per_atom": -1.543, "structure_is_from": "OQMD"}, {"formula": "Cs2RhF6", "space_group": "P-3m1", "share_of_atoms": 0.5, "formation_energy_eV_per_atom": -2.474, "structure_is_from": "the Materials Project"}], "energy_above_that_mixture_meV_per_atom": 33}, "notes_on_the_results": {"notes": ["Through its 6 F, Ag shares edges with 3 Rh. Through its 6 F, Rh shares edges with 3 Ag. That count leaves out Cs.", "Another structure of this formula, one built by analogy with a form of CsAgGaF₆, in space group Pnma, lies 29 meV per atom below the crystal. That structure has a formation energy of −2.004 eV per atom and 16.5 Å³ per atom, and is listed with 36 atoms in its primitive cell. On its own mesh of k-points, that structure's gap is 0.2 eV in r²SCAN (a full calculation may find another magnetic order, and a gap that differs by about 1 eV).", "The magnetic order is undecided, since the states that were compared may fill their orbitals differently.", "In its magnetic order, a distortion strains the crystal by up to 0.6% and shifts atoms by up to 0.02 Å, which is averaged out in the structure that is given.", "Without a U, the gap in r²SCAN of a compound with moments on an open d shell can be several times too narrow."]}, "run_times": {"relaxation_and_ground_state": ["The learned potential PET-MAD, first guess at the structure, which DFT may not use (9 atoms): 15 s on 4 vCPUs (AMD EPYC).", "r²SCAN single point, 9 runs (spin-polarised): from 25 s (9 atoms, 4×4×4 k-mesh) to 50 s (9 atoms, 192 k-points, light settings) on 4 vCPUs (Intel Xeon), summing to 5.5 min.", "r²SCAN single point (9 atoms, 648 k-points, spin-polarised): 38 s on 16 vCPUs (Intel Xeon).", "r²SCAN relaxation (9 atoms, 294 k-points, spin-polarised, 5 steps): 79 s on 16 vCPUs (Intel Xeon).", "r²SCAN single point, 5 runs (9 atoms, light settings): from 11 s (5×5×5 k-mesh) to 37 s (81 k-points, spin-polarised) on 4 vCPUs (Intel Xeon), summing to 2.2 min.", "r²SCAN single point, 6 runs (18 atoms, spin-polarised): from 12 s (96 k-points, light settings) to 28 s (120 k-points) on 16 vCPUs (Intel Xeon), summing to 2.1 min.", "r²SCAN relaxation (18 atoms, 45 k-points, spin-polarised, 6 steps): 26 s on 16 vCPUs (Intel Xeon).", "r²SCAN single point with band energies, 2 runs (18 atoms, 120 k-points, spin-polarised): 17 s (bands at 10 k-points) and 52 s (bands at 112 k-points) on 16 vCPUs.", "Together these used 2.0 vCPU-hours."]}}